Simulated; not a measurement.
{"subject": "A step of wet etching: the Ge–Ge bond of Ge(GeH₃)₂(OH)–GeH₃, attacked in water by peracetic acid, as an oxidant, with 3 further water molecules", "context": "The cluster is a free molecule that stands for one site of germanium, with no lattice to hold it. The etchant is met in mixtures of HF, H₂O₂ and acetic acid. Clusters and etchants are crossed systematically, so this needn't be a workable etch, and one step's rate isn't a film's etch rate.", "cluster_smiles": "[OH][Ge:1]([GeH3])([GeH3])[GeH3:2]", "etchant_smiles": "[OH:3][O:4]C(C)=O", "numbered_atoms": "1 is the centre, 2 leaves it, and 3 or an atom like it attacks, and parts from 4. Protons on N, O, S and halogens are free to move, so the names are of the starting forms.", "total_charge": 0, "method": {"search": "A learned potential (OrbMol-v2), with a correction for the solvent that we fitted to DFT, searched at random for the complexes, intermediates and saddles, with protons passing directly or by way of the other molecules. It kept only paths on which the named etchant breaks the named bond, though a water may bind the centre too, and which leave the cluster's other bonds whole. So an attack by another of the molecules, on another bond or on a capping group may be faster. Most of that search ran on a quicker network that we taught to copy the potential, which then refined the lowest. A further search sought only a 1,2-shift, in which the oxidant's O binds one end of the bond, and the other end moves on to it as the oxidant splits. All structures are closed shells, so no path by way of radicals, or of the solid's own electrons and holes, was searched.", "structures_and_vibrations": "B3LYP-D4 in PySCF, in a C-PCM continuum of water with SMD's radii (but at least 2 Å for metals), then converged the lowest candidates, followed each saddle downhill to both its ends by relaxations in short steps, and gave the vibrations, by differences of its forces. Its basis is def2-SVP on H to F, and def2-TZVP on heavier atoms without the main groups' f functions, with diffuse functions on N, chalcogens and halogens. Every structure, vibration and energy here is from DFT or beyond. ", "energies": "Final energies are single points by PySCF, in the def2-TZVPD basis with density fitting, in SMD's continuum of water at 25 °C, with SMD18's radii for Br and I and at least 2 Å for each metal. Elements past Kr have def2's scalar-relativistic core potentials, and there is no other relativity, no spin–orbit coupling and no counterpoise correction. The second continuum is C-PCM, with 1.2 times the van der Waals radii (1.32 Å for H, and at least 2.4 Å for metals) and no surface tensions. The values in a vacuum are on the same structures. There most ions with two or more negative charges don't bind their last electrons, which only the basis holds in. CCSD(T) is a composite estimate of its basis limit in a vacuum, with ωB97M-V's solvation energy added: Hartree–Fock in quadruple zeta, MP2's correlation extrapolated from triple and quadruple zeta (both by PySCF), and Psi4's DLPNO-CCSD(T) less its local MP2 in triple zeta, with its normal cut-offs, but for a tight one on pairs and looser ones on triples. The bases are jun-cc-pV(n+d)Z for H, B to F and Al to Cl, cc-pwCVnZ for the d block, and aug-cc-pwCVnZ less its highest diffuse shell for the heavier p block, with core potentials from Cu on. The d block's outer cores and the heavier p block's d shells are correlated, and other cores are frozen. On 14 small reactions of ours, the local approximation was 0.014 eV (0.6% of their mean size) from canonical CCSD(T) on average, and at most 0.04 eV (3%), and bound every complex a little too weakly. ωB97M-V was repeated in def2-QZVPPD, as a check of the basis. Psi4 repeated ωB97M-V as a second code, with PCMSolver's IEF-PCM on the same spheres, in the median of five tilings. It began from PySCF's orbitals in a small basis, and took from PySCF SMD's surface tensions and any core potentials' integrals.", "charges_and_bond_orders": "Charges, Wiberg's bond orders (both in intrinsic atomic orbitals) and frontier levels are ωB97M-V's in SMD. Atoms are numbered by their lines in that point's own structure, and angles are in degrees.", "free_energies": "A free energy adds to each method's energy the zero-point and thermal terms of a rigid rotor and harmonic oscillator, with Grimme's free-rotor entropy for soft modes, at 1 mol/L. Each state is the lowest arrangement that was found for it, with no symmetry number or entropy of conformers, so values are for one bond. Changes of conformer and of hydrogen bonds, the moves of protons away from an intermediate's centre or within the reactants' and products' complexes, and a metal's uptake of water are all taken to be fast.", "barriers_and_rates": "The barrier is the largest rise in free energy along the path, from the separate reactants, their complex, or any intermediate that is reached before that rise's top. B3LYP-D4, with estimated thermal terms, judges which minima off the path are so reached. But where such a minimum seemed deep enough to raise the barrier, and its way in lay within about 30 kJ/mol of that top, ωB97M-V at 25 °C settles it for all methods. Every method's barrier is along the path that is lowest by ωB97M-V, which needn't be its own lowest. Rates are Eyring's, with no tunnelling or recrossing. The continuum is that of pure water at 25 °C at every temperature, which is a rough stand-in for a hot or concentrated bath, and its own entropy is counted in the energy. Bringing molecules together costs a gas's entropy here, so a barrier from the separate reactants probably grows too fast with temperature, by roughly 15 kJ/mol in 100 K, and these rates give no reliable activation energy."}, "known_errors": "These calculations missed their check against measurements, in every method. On 31 measured rates of molecules in water, ωB97M-V's barriers are 13 kJ/mol (17%) off on average, which is over a hundredfold in rate. It orders 49 of 53 clearly different pairs of molecules' rates rightly, but its differences are about as far off as the measured ones are large. Against 19 etch rates of Si, Ge and their compounds, each taken as one site's barrier, it's 27 kJ/mol (30%) off, and orders only 16 of 21 clear pairs rightly, so it doesn't predict selectivities. Its 22 activation energies are 30 kJ/mol (51%) too low on average. No molecule tested an oxidation, fluoride's attack on Si, or any bond of Si or Ge but Si–O, and nothing tested HfO₂, ZrO₂, a low-k film or any III–V compound but AlN. For bonds of Ge, ωB97M-V rightly makes SiGe slower than Si in TMAH, but with a barrier 40 kJ/mol (46%) too high. That of Ge in H₂O₂ is 57 (83%) too high, which wrongly makes it slower than Si there, though it really etches far faster. In our oxidations by peroxides, ωB97M-V is on average 14 kJ/mol (about 12% of the barrier) above CCSD(T) at 100 highest saddles whose O–O is over 1.7 Å, by up to 49, but on average level with it at 292 shorter ones. So a barrier with a long O–O is probably too high, and its choice between two mechanisms with unlike O–O lengths is unreliable. The products' complex is the lowest oxidised form that was found, which may lie further steps beyond the last saddle. In our own tests, three new searches in place of the one, with an earlier and less thorough way of following them up, moved 102 barriers by 4 kJ/mol (6%) on average, 13 of them by over 10, and by at most 26. Converging and vibrating the structures again in a triple-zeta basis on every atom moved 21 smaller cases' barriers by 1.2 kJ/mol (1.4%) on average, and by at most 4. The forces leave out the grid's response. Adding it, on a finer grid, moved 34 structures' free energies by 0.3 kJ/mol on average (0.4% of a typical barrier), and by at most 3.", "separate_reactants": {"about": "The zero of every level is the cluster alone at 1 mol/L, and the etchant together with its waters at 1 mol/L, each in the continuum.", "cluster": {"centre": "Ge2", "centre's_charge": 0.46, "centre's_neighbours": [{"atoms": "Ge2–Ge5", "group": "GeH₃, which leaves", "length_ang": 2.448, "bond_order": 0.95, "charge": 0.26}, {"atoms": "Ge2–O1", "group": "OH", "length_ang": 1.853, "bond_order": 0.73, "charge": -0.89, "hydrogen_bonds_accepted": 0, "angle_from_the_leaving_atom": 108}, {"atoms": "Ge2–Ge3", "group": "GeH₃", "length_ang": 2.44, "bond_order": 0.97, "charge": 0.28, "angle_from_the_leaving_atom": 113}, {"atoms": "Ge2–Ge4", "group": "GeH₃", "length_ang": 2.448, "bond_order": 0.95, "charge": 0.26, "angle_from_the_leaving_atom": 112}], "highest_filled_eV": -8.948, "lowest_empty_eV": 0.971}, "etchant_with_its_waters": {"molecules": "C₂H₄O₃ + 3 H₂O", "highest_filled_eV": -11.032}}, "mechanism": "oxidation in one step", "lowest_path_found": [{"point": "the reactants' complex", "molecules": "Ge₄H₁₀O + C₂H₄O₃ + 3 H₂O", "free_energy_at_25_C_kJ_per_mol": {"ωB97M-V": 16.1, "PBE0-D3(BJ)": 12.7, "r²SCAN-D4": 14.2, "LC-ωPBE-D3(BJ)": 14.8, "ωB97M-V in C-PCM": 27.3}, "energy_without_thermal_terms_by_ωB97M-V_kJ_per_mol": -44.9, "centre": "Ge2", "centre's_charge": 0.43, "centre's_neighbours": [{"atoms": "Ge2–Ge5", "group": "GeH₃, which leaves", "length_ang": 2.445, "bond_order": 0.96, "charge": 0.27}, {"atoms": "Ge2–O1", "group": "OH", "length_ang": 1.865, "bond_order": 0.69, "charge": -0.78, "hydrogen_bonds_accepted": 2, "angle_from_the_leaving_atom": 105}, {"atoms": "Ge2–Ge3", "group": "GeH₃", "length_ang": 2.446, "bond_order": 0.96, "charge": 0.27, "angle_from_the_leaving_atom": 114}, {"atoms": "Ge2–Ge4", "group": "GeH₃", "length_ang": 2.439, "bond_order": 0.97, "charge": 0.28, "angle_from_the_leaving_atom": 114}]}, {"point": "saddle 1", "what": "Between the two ends of its descents, Ge2–O6 forms, Ge5–O6 forms, Ge2–Ge5 breaks, O6–O7 breaks and H24 moves from O1 to O10.", "unstable_mode_per_cm": "482i", "that_mode_mostly_changes": ["O6–O7", "Ge5–O6", "Ge2–O6"], "free_energy_at_25_C_kJ_per_mol": {"ωB97M-V": 119.4, "PBE0-D3(BJ)": 107.1, "r²SCAN-D4": 79.6, "LC-ωPBE-D3(BJ)": 140.2, "ωB97M-V in C-PCM": 123.7}, "energy_without_thermal_terms_by_ωB97M-V_kJ_per_mol": 60.6, "centre": "Ge2", "centre's_charge": 0.53, "centre's_neighbours": [{"atoms": "Ge2–Ge5", "group": "GeH₃(O), which leaves", "length_ang": 2.547, "bond_order": 0.75, "charge": 0.32}, {"atoms": "Ge2–O1", "group": "OH₂", "length_ang": 1.955, "bond_order": 0.54, "charge": -0.68, "hydrogen_bonds_accepted": 0, "angle_from_the_leaving_atom": 129}, {"atoms": "Ge2–Ge3", "group": "GeH₃", "length_ang": 2.442, "bond_order": 0.96, "charge": 0.28, "angle_from_the_leaving_atom": 117}, {"atoms": "Ge2–Ge4", "group": "GeH₃", "length_ang": 2.487, "bond_order": 0.89, "charge": 0.21, "angle_from_the_leaving_atom": 100}, {"atoms": "Ge2–O6", "group": "O(Ge)(O)", "length_ang": 2.134, "bond_order": 0.36, "charge": -0.53, "hydrogen_bonds_accepted": 1, "angle_from_the_leaving_atom": 63}], "other_changing_bonds": [{"atoms": "Ge5–O6", "length_ang": 2.476, "bond_order": 0.19}, {"atoms": "O6–O7", "length_ang": 1.641, "bond_order": 0.73}, {"atoms": "O10–H24", "length_ang": 1.549, "bond_order": 0.16}]}, {"point": "the products' complex", "molecules": "Ge₄H₁₀O₂ + C₂H₄O₂ + 3 H₂O", "free_energy_at_25_C_kJ_per_mol": {"ωB97M-V": -359.1, "PBE0-D3(BJ)": -347.4, "r²SCAN-D4": -351.2, "LC-ωPBE-D3(BJ)": -361.0, "ωB97M-V in C-PCM": -352.1}, "energy_without_thermal_terms_by_ωB97M-V_kJ_per_mol": -420.6, "centre": "Ge2", "centre's_charge": 0.91, "centre's_neighbours": [{"atoms": "Ge2–Ge5", "group": "GeH₃(O), which leaves", "length_ang": 3.263, "bond_order": 0, "charge": 0.81}, {"atoms": "Ge2–O1", "group": "OH", "length_ang": 1.821, "bond_order": 0.76, "charge": -0.84, "hydrogen_bonds_accepted": 1}, {"atoms": "Ge2–Ge3", "group": "GeH₃", "length_ang": 2.449, "bond_order": 0.93, "charge": 0.25}, {"atoms": "Ge2–Ge4", "group": "GeH₃", "length_ang": 2.442, "bond_order": 0.94, "charge": 0.27}, {"atoms": "Ge2–O6", "group": "O(Ge)", "length_ang": 1.829, "bond_order": 0.7, "charge": -0.92, "hydrogen_bonds_accepted": 1}]}], "barrier": {"at_25_C_kJ_per_mol": {"ωB97M-V": 119.4, "PBE0-D3(BJ)": 107.1, "r²SCAN-D4": 79.6, "LC-ωPBE-D3(BJ)": 140.2, "ωB97M-V in C-PCM": 123.7}, "range_over_the_methods_kJ_per_mol": 60.6, "that_range_as_percent_of_ωB97M-V's_barrier": 51, "by_ωB97M-V_it_runs": "from the separate reactants to saddle 1", "its_parts_by_ωB97M-V_kJ_per_mol": {"energy_in_a_vacuum": 44.9, "the_continuum": 15.7, "zero_point_energy": 1.5, "thermal_enthalpy": -0.1, "minus_T_times_entropy": 57.4}, "the_same_rise_by_the_structures'_B3LYP-D4_kJ_per_mol": 97.5, "the_same_rise_in_repeats_kJ_per_mol": {"ωB97M-V/def2-QZVPPD": 123.9, "ωB97M-V by Psi4": 119.4}}, "rates": [{"celsius": 25, "barrier_by_ωB97M-V_kJ_per_mol": 119.4, "log10_of_the_rate_per_second_with_1_mol_per_L_of_etchant": {"ωB97M-V": -8.1, "PBE0-D3(BJ)": -6.0, "r²SCAN-D4": -1.2, "LC-ωPBE-D3(BJ)": -11.8, "ωB97M-V in C-PCM": -8.9}, "log10_of_the_dilute_rate_constant_from_the_separate_reactants_by_ωB97M-V_L_per_mol_s": -8.1}, {"celsius": 80, "barrier_by_ωB97M-V_kJ_per_mol": 130.4, "log10_of_the_rate_per_second_with_1_mol_per_L_of_etchant": {"ωB97M-V": -6.4, "PBE0-D3(BJ)": -4.6, "r²SCAN-D4": -0.5, "LC-ωPBE-D3(BJ)": -9.5, "ωB97M-V in C-PCM": -7.0}}], "rival_saddles": [{"between_the_same_states_as": "saddle 1", "point": "saddle 2", "what": "Between the two ends of its descents, Ge2–O6 forms, Ge2–O10 forms, Ge5–O6 forms, Ge2–Ge5 breaks and O6–O7 breaks.", "unstable_mode_per_cm": "531i", "that_mode_mostly_changes": ["O6–O7", "Ge5–O6", "Ge2–O6"], "free_energy_at_25_C_kJ_per_mol": {"ωB97M-V": 132.0, "PBE0-D3(BJ)": 113.4, "r²SCAN-D4": 73.9, "LC-ωPBE-D3(BJ)": 157.0, "ωB97M-V in C-PCM": 135.3}, "energy_without_thermal_terms_by_ωB97M-V_kJ_per_mol": 73.8, "centre": "Ge2", "centre's_charge": 0.5, "centre's_neighbours": [{"atoms": "Ge2–Ge5", "group": "GeH₃(O), which leaves", "length_ang": 2.607, "bond_order": 0.68, "charge": 0.35}, {"atoms": "Ge2–O1", "group": "OH", "length_ang": 1.886, "bond_order": 0.64, "charge": -0.85, "hydrogen_bonds_accepted": 1, "angle_from_the_leaving_atom": 95}, {"atoms": "Ge2–Ge3", "group": "GeH₃", "length_ang": 2.447, "bond_order": 0.95, "charge": 0.29, "angle_from_the_leaving_atom": 104}, {"atoms": "Ge2–Ge4", "group": "GeH₃", "length_ang": 2.441, "bond_order": 0.96, "charge": 0.3, "angle_from_the_leaving_atom": 129}, {"atoms": "Ge2–O6", "group": "OH(Ge)(O)", "length_ang": 2.333, "bond_order": 0.26, "charge": -0.42, "hydrogen_bonds_accepted": 0, "angle_from_the_leaving_atom": 58}], "other_changing_bonds": [{"atoms": "Ge5–O6", "length_ang": 2.422, "bond_order": 0.22}, {"atoms": "O6–O7", "length_ang": 1.742, "bond_order": 0.63}]}], "net_reaction": {"about": "That bond's reaction with the neutral reagent, between separate molecules in the continuum with no explicit water, each at 1 mol/L but for water, which is pure. The path's own products may differ from these, as by taking up water. Against eight measured equilibria, ωB97M-V's net reactions are 28 kJ/mol (109%) too favourable for the four in which HF replaces a borate's OH, and 6 (47%) off on average for the rest.", "smiles": "CC(=O)OO + [OH][Ge]([GeH3])([GeH3])[GeH3] >> CC(=O)O + [OH][Ge]([GeH3])([GeH3])[O][GeH3]", "free_energy_at_25_C_kJ_per_mol": {"ωB97M-V": -367.2, "PBE0-D3(BJ)": -347.2, "r²SCAN-D4": -351.0, "LC-ωPBE-D3(BJ)": -365.9, "CCSD(T)": -369.4, "ωB97M-V in C-PCM": -359.8}, "energy_without_thermal_terms_by_ωB97M-V_kJ_per_mol": -372.5}, "other_saddles_or_held_points": {"about": "These are the structures' own B3LYP-D4 energies, with no thermal terms, above the reactants' complex. None is on the paths above.", "list": [{"between": ["the products' complex", "a side reaction's product"], "is_a_saddle": true, "energy_kJ_per_mol": 73.2, "changing_bonds_ang": ["O–Ge 2.28", "Ge–Ge 2.57", "Ge–O 2.58", "O–O 1.65"]}, {"between": ["the reactants' complex", "a side reaction's product"], "is_a_saddle": true, "energy_kJ_per_mol": 106.0, "changing_bonds_ang": ["O–Ge 1.98", "Ge–O 2.36"]}, {"between": ["the products' complex", "an adduct"], "is_a_saddle": true, "energy_kJ_per_mol": 108.5, "changing_bonds_ang": ["Ge–Ge 2.58", "Ge–O 2.65", "O–O 1.54"]}]}, "starts_in_the_search": 13403, "doubts": ["Some of these results are doubtful; see the notes after them."], "series": ["Ge–GeH₃, with OH or GeH₃ on the centre, in which what changes is the number of GeH₃ groups on the centre", "Ge(OH)–GeH₃, with SiH₃ or GeH₃ on the centre, in which what changes is the number of GeH₃ groups on the centre", "M(OH) with three M′H₃ groups, one of which leaves, in which what changes is the elements M and M′", "Ge(GeH₃)₂(OH)–GeH₃ with each etchant"], "structures_ang": {"the separate cluster": ["O 1.808 0.984 -0.810", "Ge 0.306 0.133 -0.140", "Ge 0.783 -2.222 -0.567", "Ge 0.159 0.662 2.246", "Ge -1.631 0.958 -1.389", "H 1.740 1.945 -0.694", "H 2.061 -2.662 0.175", "H -0.398 -3.080 -0.070", "H 0.976 -2.472 -2.077", "H 1.419 0.174 2.992", "H 0.029 2.186 2.452", "H -1.077 -0.023 2.864", "H -1.779 2.484 -1.209", "H -2.918 0.277 -0.878", "H -1.479 0.656 -2.895"], "the reactants' complex": ["O -0.639 -0.190 -0.430", "Ge -0.987 -0.146 1.402", "Ge 1.104 0.519 2.484", "Ge -2.760 1.522 1.532", "Ge -1.706 -2.420 1.943", "O -0.200 2.059 -1.590", "O 0.835 2.564 -0.743", "C 2.069 2.105 -1.059", "C 3.105 2.731 -0.175", "O 2.278 1.297 -1.940", "O 1.588 -1.466 -1.234", "O -2.239 -1.873 -1.864", "O 0.048 -2.959 -2.967", "H 0.197 -0.692 -0.639", "H 2.299 -0.079 1.715", "H 1.245 2.052 2.515", "H 1.130 -0.008 3.933", "H -3.909 1.148 0.573", "H -2.216 2.911 1.144", "H -3.312 1.587 2.970", "H -2.092 -2.522 3.432", "H -2.928 -2.808 1.084", "H -0.568 -3.421 1.655", "H -0.428 1.169 -1.137", "H 3.630 1.927 0.360", "H 3.833 3.251 -0.816", "H 2.667 3.434 0.544", "H 1.959 -0.679 -1.671", "H 1.148 -1.991 -1.946", "H -1.742 -1.219 -1.311", "H -2.660 -2.464 -1.220", "H 0.074 -2.717 -3.905", "H -0.823 -2.623 -2.638"], "saddle 1": ["O -0.354 -1.416 -0.195", "Ge -0.691 -0.151 1.256", "Ge 0.561 -1.128 3.111", "Ge -3.107 -0.724 1.405", "Ge -0.833 2.391 1.186", "O 1.001 0.888 0.472", "O 2.586 0.604 0.161", "C 2.862 -0.406 -0.611", "C 4.338 -0.570 -0.875", "O 2.029 -1.178 -1.103", "O 0.433 1.490 -2.163", "O -2.287 1.246 -2.277", "O -2.164 -1.431 -2.026", "H -1.045 -1.442 -0.949", "H 1.870 -1.730 2.563", "H 0.909 -0.028 4.134", "H -0.241 -2.235 3.825", "H -3.951 0.018 0.345", "H -3.627 -0.296 2.797", "H -3.362 -2.241 1.246", "H -2.284 2.549 1.725", "H -0.773 3.109 -0.170", "H 0.110 3.069 2.199", "H 0.570 -1.279 -0.593", "H 4.638 -1.580 -0.555", "H 4.940 0.184 -0.355", "H 4.502 -0.496 -1.962", "H 0.632 1.285 -1.214", "H 0.814 0.747 -2.654", "H -2.632 1.598 -1.442", "H -1.307 1.397 -2.232", "H -2.287 -0.455 -2.182", "H -1.850 -1.792 -2.870"], "the products' complex": ["O 1.292 0.927 -0.392", "Ge 1.287 -0.893 -0.362", "Ge 1.224 -1.676 1.958", "Ge 3.034 -1.568 -1.929", "Ge -1.027 -2.903 -1.482", "O -0.333 -1.258 -1.129", "O -1.990 0.894 2.052", "C -0.913 1.482 2.522", "C -0.855 1.549 4.021", "O -0.015 1.920 1.800", "O 0.786 2.109 -2.763", "O -1.740 2.814 -1.989", "O -2.205 0.577 -0.466", "H 0.742 1.304 0.334", "H 1.669 -3.150 2.015", "H -0.211 -1.554 2.500", "H 2.178 -0.824 2.815", "H 4.411 -1.119 -1.407", "H 2.758 -0.914 -3.297", "H 3.018 -3.100 -2.079", "H -2.489 -2.623 -1.854", "H -0.225 -3.504 -2.649", "H -0.895 -3.754 -0.207", "H -1.520 -0.081 -0.751", "H -0.590 0.546 4.395", "H -0.090 2.265 4.347", "H -1.838 1.812 4.439", "H 0.766 1.399 -3.422", "H 1.003 1.655 -1.907", "H -0.848 2.601 -2.363", "H -2.331 2.866 -2.755", "H -2.050 1.385 -1.015", "H -2.005 0.820 1.020"], "saddle 2": ["O 2.227 -0.866 -1.835", "Ge 1.171 -0.595 -0.296", "Ge 2.226 -1.969 1.433", "Ge 1.382 1.836 -0.243", "Ge -0.828 -2.046 -1.129", "O -0.915 -0.513 0.745", "O -1.712 0.074 2.178", "C -0.859 0.350 3.136", "C -1.560 0.832 4.392", "O 0.359 0.247 3.058", "O 1.010 0.260 -3.970", "O -1.471 1.107 -3.232", "O -2.106 1.352 -0.618", "H 2.368 -1.810 -2.013", "H 3.115 -3.021 0.736", "H 1.160 -2.690 2.276", "H 3.109 -1.098 2.346", "H 0.930 2.433 -1.587", "H 2.871 2.175 -0.025", "H 0.547 2.441 0.897", "H -0.117 -2.507 -2.429", "H -0.969 -3.243 -0.175", "H -2.198 -1.474 -1.514", "H -1.374 0.226 0.201", "H -1.222 1.860 4.594", "H -2.653 0.813 4.301", "H -1.242 0.192 5.229", "H 1.494 -0.151 -3.205", "H 1.554 1.017 -4.235", "H -2.076 0.466 -3.633", "H -0.563 0.791 -3.476", "H -1.814 2.232 -0.335", "H -1.842 1.279 -1.575"]}, "notes_on_the_results": {"doubts": ["By r²SCAN-D4, saddle 2 is lower than saddle 1, so its own lowest path would cross that one."]}, "run_times": ["search by a learned potential (OrbMol-v2) plus a model of solvation, 3 runs (33 atoms): 337 to 832 s each on 32 vCPUs (AMD EPYC, Intel Xeon).", "convergence of saddles, with the descents to their ends, by B3LYP-D4 in C-PCM water, in PySCF, 7 runs (33 atoms): 893 to 6,076 s each on 16 vCPUs (AMD EPYC).", "relaxation of the lowest candidates by B3LYP-D4 in C-PCM water, in PySCF, 2 runs (33 atoms): 820 to 887 s each on 16 vCPUs (AMD EPYC, Intel Xeon).", "vibrations by B3LYP-D4 in C-PCM water, in PySCF, 5 runs (33 atoms): 1,452 to 2,077 s each on 32 vCPUs (AMD EPYC, Intel Xeon).", "def2-TZVPD single points in PySCF, in four functionals in SMD water, and in ωB97M-V also in C-PCM and a vacuum, 6 runs (33 atoms): 1,269 to 1,837 s each on 8 vCPUs (AMD EPYC, Intel Xeon).", "search by a learned potential (OrbMol-v2) plus a model of solvation, 4 runs (15 to 18 atoms): 31 to 634 s each on 16 vCPUs (AMD EPYC, Intel Xeon).", "relaxation of the lowest candidates by B3LYP-D4 in C-PCM water, in PySCF, 2 runs (15 to 16 atoms): 80 to 295 s each on 8 vCPUs (AMD EPYC).", "vibrations by B3LYP-D4 in C-PCM water, in PySCF, 3 runs (15 to 18 atoms): 214 to 342 s each on 16 vCPUs (AMD EPYC).", "relaxation of the lowest candidates by B3LYP-D4 in C-PCM water, in PySCF, 3 runs (8 to 18 atoms): 30 to 246 s each on 4 vCPUs (AMD EPYC).", "search by a learned potential (OrbMol-v2) plus a model of solvation, 2 runs (8 to 9 atoms): 22 to 279 s each on 4 vCPUs (AMD EPYC).", "vibrations by B3LYP-D4 in C-PCM water, in PySCF, 2 runs (8 to 9 atoms): 50 to 58 s each on 4 vCPUs (AMD EPYC).", "ωB97M-V/def2-QZVPPD single point in SMD water, in PySCF, 4 runs (33 atoms): 448 to 647 s each on 32 vCPUs (AMD EPYC).", "def2-TZVPD single points in PySCF, in four functionals in SMD water, and in ωB97M-V also in C-PCM and a vacuum, 5 runs (8 to 18 atoms): 44 to 403 s each on 4 vCPUs (AMD EPYC).", "ωB97M-V/def2-QZVPPD single point in SMD water, in PySCF, 2 runs (15 to 18 atoms): 149 to 190 s each on 8 vCPUs (AMD EPYC, Intel Xeon)."]}